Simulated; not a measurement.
{"formula": "Y5GaS4", "space_group": "I4/m", "property": "optical response and colour of a metal", "method": {"name": "r²SCAN", "program": "dft", "known_error": "In our tests on 21 metals, its reflectance near 633 nm missed the measured one by 4 percentage points in the median, but by 19 to 28 in copper, TiN and AuAl₂, and in an earlier test by 38 in VN."}, "notes": ["The spectrum is that of independent particles, without local fields or spin–orbit coupling. The free electrons' damping isn't calculated, but taken as 0.1 eV. The transitions between bands are smeared by 0.1 eV, and their lifetimes, which would smooth peaks and dips, are left out.", "A reflectance is a flat surface's at normal incidence, and the colour is that of its mirror reflection in daylight. They and ε are means over polarisations. The film is free-standing and has that mean ε, and the sunlight is AM1.5G. The sphere is far smaller than the wavelength, and a value for a range is a mean over photon energy.", "The lowest plasmon is taken as the first energy at which ε₁ rises through zero with an ε₂ under 2, or under 5 if that zero is sharp. The strongest peak of energy loss can lie far higher. Over 8 eV ε₁ often grazes zero, so the plasmon can be many eV wide, and another zero could have counted. Its energy hasn't been tested against measurement."], "values": {"unscreened_plasma_energy_of_free_electrons_eV": 3.85, "least_unscreened_plasma_energy_over_polarisations_eV": 3.6, "polarisation_of_plasmon_and_onset": "along c", "lowest_plasmon_eV": 17.11, "interband_onset_eV": null, "reflectance_percent": {"450 nm": 32, "550 nm": 36, "633 nm": 42, "650 nm": 43}, "permittivity_at_633_nm": {"ε1": -0.56, "ε2": 9.2}, "interband_ε2": {"0.5 eV": 27, "0.75 eV": 18, "1 eV": 10, "1.25 eV": 9.9, "1.5 eV": 12, "2 eV": 8.7, "3 eV": 6.2, "5 eV": 5.1}, "plasmonic_quality_−ε1/ε2_at_633_nm": 0.06, "colour_CIELAB": {"L*": 67, "a*": 3, "b*": 7, "C*": 8}, "sunlight_absorbed_by_an_opaque_piece_percent": 54, "daylight_through_a_10_nm_film_percent": 48, "width_of_hyperbolic_range_eV": 0.0, "absorption_of_a_small_sphere_in_water_um2_per_um3": {"400 to 700 nm": 26, "700 to 1350 nm": 12}, "mean_interband_ε2_from_800_to_2500_nm": 14}, "structure": {"cell": {"a": 8.891, "c": 5.604}, "sites": [["Y", "2a", 0, 0, 0], ["Y", "8h", 0.2008, 0.4002, 0], ["Ga", "2b", 0, 0, 0.5], ["S", "8h", 0.0995, 0.6975, 0]], "relaxed_in": "r²SCAN", "starting_structure": "a calculated one from the Alexandria database"}, "ground_state": {"method": "r²SCAN", "program": "dft", "energy_above_hull_meV_per_atom": 0, "magnetic_order": "none"}, "notes_on_the_results": {"notes": ["The free electrons' plasma energy is 3.85 eV (3.6 across c and 4.3 along c). The plasmon is given for light polarised along c, where the crystal conducts best. That polarisation's ε₁ first rises through zero at 1.18 eV, but with an ε₂ of 9.5 that is too damped to count as a plasmon. The lowest zero that is sharp, or has little loss, is the plasmon at 17.11 eV.", "For light polarised along c, the ε₂ of the transitions between bands is already over 1 at 0.3 eV, the lowest energy that is looked at, so no onset is given. A clear window, in which it stays under 1 just above the plasmon, is looked for only where the plasmon lies under 5 eV.", "At 633 nm, depending on the polarisation, it reflects 41% across c and 44% along c, a contrast of 2 points by the unrounded values.", "Between 0.5 and 5 eV, a small sphere of it in water absorbs with its most prominent peak at 3.52 eV, where its cross-section for each volume is 41 μm² per μm³ and ε is 0.84 + 5.2i for the polarisation that absorbs most. The sphere's plasmon needs ε₁ near −3.5 and a small ε₂.", "From 1.19 eV to 1.38 eV, ε₁ is negative for one polarisation and positive for another, and that is the widest of several such stretches. But to count as hyperbolic it has to be larger in size than ε₂ in both, and no such range is 0.05 eV wide. Within that stretch it comes nearest at 1.27 eV, where ε is −1.7 + 11i across c and 1.8 + 11i along c."]}, "run_times": {"this_property": ["r²SCAN single point with independent-particle optics (10 atoms, 256 k-points, 128-point k-mesh for the optics, 137 bands, k·p interpolation between the k-points): 85 s on 4 vCPUs (AMD EPYC)."]}}